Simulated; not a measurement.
{"formula": "Tm2ZnS4", "space_group": "Pnma", "property": "relaxed structure and ground state", "method": {"name": "RPBE", "program": "our DFT code", "in_general": "The crystal is relaxed with density functional theory in our DFT code, a plane-wave PAW code, using RPBE, a GGA functional, with spin. DFT starts from a learned potential's guess (PET-MAD or PET-OMat) where that lies near the starting structure, and from the starting structure too where the guess goes far. A few collinear magnetic orders are tried wherever a moment survives, and the relaxation keeps the starting symmetry unless such an order lowers it. All this is at 0 K, for perfectly ordered crystals, without zero-point energy, spin–orbit coupling, a Hubbard U or long-range dispersion forces.", "caveats": ["Tm's empty 4f level may really lie below the conduction band, and narrow the gap.", "Holding 4f in the core can leave false steps in formation energy against La and Lu, which keep it in the valence. We haven't measured them in RPBE. A frozen 4f shell overstates the lanthanides' contraction. In our r²SCAN tests against measured cells, insulators' volumes were typically 2% too large with Pr or Nd and 1 to 2% too small with Dy to Tm, against 0.5% too large with Y, La or Lu.", "Our PAW files hold the 4f electrons of Tm in the core, as those of a trivalent ion, so its 4f moments and levels are left out unless a method treats that shell by name."]}, "notes": ["Tm is calculated as trivalent, with its 4f electrons held in the core, so their moment and levels are left out. Its PAW file is pslibrary's, regenerated by Quantum ESPRESSO 7.5's atomic code with an added f projector that was set by agreement with VASP.", "Holding 4f in the core can leave false steps in formation energy against La and Lu, which keep it in the valence. We haven't measured them in RPBE. A frozen 4f shell overstates the lanthanides' contraction. In our r²SCAN tests against measured cells, insulators' volumes were typically 2% too large with Pr or Nd and 1 to 2% too small with Dy to Tm, against 0.5% too large with Y, La or Lu. Tm's empty 4f level may really lie below the conduction band, and narrow the gap."], "values": {"volume_Å3_per_atom": 24.23, "density_g_per_cm3": 5.2, "formation_energy_eV_per_atom": -1.662, "band_gap_eV": 2.55, "least_direct_gap_eV": 2.55, "magnetic_order_without_4f_moments": "none"}, "structure": {"cell": {"a": 13.547, "b": 7.88, "c": 6.355}, "sites": [["Tm", "4a", 0, 0, 0], ["Tm", "4c", 0.2349, 0.25, 0.4987], ["Zn", "4c", 0.4086, 0.25, 0.9136], ["S", "4c", 0.0704, 0.25, 0.7454], ["S", "4c", 0.4094, 0.25, 0.2796], ["S", "8d", 0.1677, 0.5126, 0.2436]], "relaxed_in": "RPBE", "starting_structure": "a measured one from the Crystallography Open Database", "before_relaxation": {"space_group": "Pnma", "cell": {"a": 13.308, "b": 7.769, "c": 6.285}, "sites": [["Tm", "4a", 0, 0, 0], ["Tm", "4c", 0.2335, 0.25, 0.4944], ["Zn", "4c", 0.4074, 0.25, 0.9141], ["S", "4c", 0.0703, 0.25, 0.745], ["S", "4c", 0.41, 0.25, 0.279], ["S", "8d", 0.1682, 0.5129, 0.2421]]}}, "measured": ["Measured at an unlisted temperature: a = 13.308 Å, b = 7.769 Å and c = 6.285 Å (Lemoine et al., Acta Crystallographica C, 1990; COD 9007748). The relaxed volume is 4.4% larger. In the measured cell, the relaxed fractional coordinates put every atom within 0.04 Å of its measured place."], "notes_on_the_results": {"notes": ["Relaxed Tm₂ZnS₄: space group Pnma, 28 atoms in the primitive cell, 24.23 Å³ per atom, 5.20 g/cm³", "Neighbours: Tm1 has 6 S (2 at 2.71, 2 at 2.72 and 2 at 2.75 Å) [TmS₆ octahedron, angles 84 to 96°]. Tm2 has 6 S at 2.73 to 2.78 Å [TmS₆ octahedron, angles 83 to 96°]. Zn has 4 S (1 at 2.33, 2 at 2.39 and 1 at 2.41 Å) [ZnS₄ tetrahedron, angles 102 to 117°]. S1 has 1 Zn at 2.41 Å and 3 Tm (2 at 2.72 and 1 at 2.73 Å). S2 has 1 Zn at 2.33 Å and 3 Tm (2 at 2.71 and 1 at 2.74 Å). S3 has 1 Zn at 2.39 Å and 3 Tm (1 at 2.75, 1 at 2.77 and 1 at 2.78 Å). The shortest Tm–Zn distance is 3.51 Å and Tm–Tm 3.94 Å.", "Formation energy: −1.662 eV per atom, from hcp Tm (space group P6_3/mmc), hcp Zn (space group P6_3/mmc) and orthorhombic S₈ (space group Fddd).", "Magnetism: no moments survive from a start with parallel spins. Tm's 4f moment is left out, since its 4f electrons are held in the core.", "Band gap (RPBE): 2.55 eV, direct, at Γ."]}, "run_times": {"this_calculation": ["The learned potential PET-OMat, first guess at the structure, which DFT may not use (28 atoms): 7 s on 4 vCPUs (Intel Xeon).", "Our DFT code, RPBE single point, 2 runs (28 atoms): 56 s (72 k-points) and 66 s (18 k-points, spin-polarised) on 4 vCPUs (Intel Xeon).", "Our DFT code, RPBE relaxation (28 atoms, 18 k-points, 9 steps): 42 s on 16 vCPUs (AMD EPYC).", "Our DFT code, RPBE single point with band energies (28 atoms, 18 k-points, bands at 36 k-points): 18 s on 16 vCPUs (Intel Xeon).", "Our DFT code, RPBE single point with band energies (28 atoms, 18 k-points, bands at 4 k-points): 38 s on 4 vCPUs (Intel Xeon).", "Together these used 27 vCPU-minutes."]}}